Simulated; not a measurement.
{"formula": "Cu2V2O7", "space_group": "C2/c", "property": "shifts of the vibrations at Γ with pressure", "method": {"name": "harmonic modes at Γ, from force constants by displacements in r²SCAN, in cells with 2% less and more volume, with the shape and atoms relaxed, in the same magnetic order", "program": "The DFT code, with our own scripts for the modes and their slopes", "known_error": "We haven't tested a magnet's slopes against measurement, but in 14 insulators without moments, half of 62 measured slopes, all under 10 cm⁻¹ per GPa, were met within 0.4."}, "notes": ["A Grüneisen parameter is −d ln ν/d ln V, and a slope is that times the frequency over the bulk modulus, both at zero pressure and 0 K.", "In our tests, two codes' Grüneisen parameters differed by up to 0.15 for lines above 170 cm⁻¹, and mostly by up to 0.4 for those from 90 to 150, and none under 90 was compared. For a line near 90 cm⁻¹ that pressure softens fast, they were −5.9 and −4.4.", "Polar modes are taken at their transverse frequencies.", "The cell's angles change too, so the axes' changes needn't add up to the volume's.", "The remaining notes are on the crystal's structure and ground state.", "r²SCAN can choose the wrong magnetic order, or give one to a crystal that really has none."], "caution": "Some of these results are doubtful; see the notes after them.", "values": {"highest_mode_slope_cm-1_per_GPa": 4.4, "highest_mode_gruneisen_parameter": 0.31, "least_gruneisen_parameter_of_modes_from_50_cm-1": null, "modes": [{"frequency_cm-1": 65, "symmetry": "Au", "allowed_in": "infrared", "gruneisen_parameter": -8.2, "slope_cm-1_per_GPa": -7.7, "kinetic_energy_and_motion": "O 80%, V 16%; bends V₂O₇ groups"}, {"frequency_cm-1": 79, "symmetry": "Bu", "allowed_in": "infrared", "gruneisen_parameter": 0.6, "slope_cm-1_per_GPa": 0.7, "kinetic_energy_and_motion": "O 66%, Cu 26%; bends V₂O₇ groups"}, {"frequency_cm-1": 81, "symmetry": "Bg", "allowed_in": "Raman", "gruneisen_parameter": 0.0, "slope_cm-1_per_GPa": 0.0, "kinetic_energy_and_motion": "O 51%, V 43%; shifts V₂O₇ groups"}, {"frequency_cm-1": 83, "symmetry": "Ag", "allowed_in": "Raman", "gruneisen_parameter": -2.4, "slope_cm-1_per_GPa": -2.8, "kinetic_energy_and_motion": "O 71%, V 22%; bends V₂O₇ groups"}, {"frequency_cm-1": 88, "symmetry": "Au", "allowed_in": "infrared", "gruneisen_parameter": 1.4, "slope_cm-1_per_GPa": 1.8, "kinetic_energy_and_motion": "Cu 85%"}, {"frequency_cm-1": 91, "symmetry": "Ag", "allowed_in": "Raman", "gruneisen_parameter": -3.9, "slope_cm-1_per_GPa": -5.2, "kinetic_energy_and_motion": "O 80%"}, {"frequency_cm-1": 101, "symmetry": "Bg", "allowed_in": "Raman", "gruneisen_parameter": 0.2, "slope_cm-1_per_GPa": 0.3, "kinetic_energy_and_motion": "O 63%, Cu 25%"}, {"frequency_cm-1": 116, "symmetry": "Bu", "allowed_in": "infrared", "gruneisen_parameter": -1.0, "slope_cm-1_per_GPa": -1.6, "kinetic_energy_and_motion": "Cu 46%, O 36%, V 18%"}, {"frequency_cm-1": 117, "symmetry": "Bg", "allowed_in": "Raman", "gruneisen_parameter": 1.6, "slope_cm-1_per_GPa": 2.7, "kinetic_energy_and_motion": "Cu 68%, O 28%"}, {"frequency_cm-1": 118, "symmetry": "Ag", "allowed_in": "Raman", "gruneisen_parameter": 1.5, "slope_cm-1_per_GPa": 2.5, "kinetic_energy_and_motion": "Cu 86%"}, {"frequency_cm-1": 146, "symmetry": "Bg", "allowed_in": "Raman", "gruneisen_parameter": 0.3, "slope_cm-1_per_GPa": 0.6, "kinetic_energy_and_motion": "Cu 64%, O 24%"}, {"frequency_cm-1": 154, "symmetry": "Bu", "allowed_in": "infrared", "gruneisen_parameter": -0.3, "slope_cm-1_per_GPa": -0.6, "kinetic_energy_and_motion": "O 45%, Cu 40%, V 16%"}, {"frequency_cm-1": 165, "symmetry": "Bg", "allowed_in": "Raman", "gruneisen_parameter": -1.0, "slope_cm-1_per_GPa": -2.3, "kinetic_energy_and_motion": "O 75%, V 24%; turns V₂O₇ groups"}, {"frequency_cm-1": 179, "symmetry": "Ag", "allowed_in": "Raman", "gruneisen_parameter": 0.38, "slope_cm-1_per_GPa": 1.0, "kinetic_energy_and_motion": "Cu 53%, V 24%, O 23%"}, {"frequency_cm-1": 182, "symmetry": "Au", "allowed_in": "infrared", "gruneisen_parameter": 0.85, "slope_cm-1_per_GPa": 2.2, "kinetic_energy_and_motion": "Cu 51%, O 35%"}, {"frequency_cm-1": 198, "symmetry": "Ag", "allowed_in": "Raman", "gruneisen_parameter": 0.48, "slope_cm-1_per_GPa": 1.4, "kinetic_energy_and_motion": "Cu 58%, O 23%, V 19%"}, {"frequency_cm-1": 202, "symmetry": "Au", "allowed_in": "infrared", "gruneisen_parameter": 0.5, "slope_cm-1_per_GPa": 1.5, "kinetic_energy_and_motion": "O 60%, V 33%; turns V₂O₇ groups"}, {"frequency_cm-1": 213, "symmetry": "Au", "allowed_in": "infrared", "gruneisen_parameter": -0.52, "slope_cm-1_per_GPa": -1.6, "kinetic_energy_and_motion": "O 66%, Cu 31%; bends V₂O₇ groups"}, {"frequency_cm-1": 219, "symmetry": "Bu", "allowed_in": "infrared", "gruneisen_parameter": 0.27, "slope_cm-1_per_GPa": 0.8, "kinetic_energy_and_motion": "O 68%, V 24%; bends V₂O₇ groups"}, {"frequency_cm-1": 221, "symmetry": "Ag", "allowed_in": "Raman", "gruneisen_parameter": -0.33, "slope_cm-1_per_GPa": -1.1, "kinetic_energy_and_motion": "O 85%; bends V₂O₇ groups"}, {"frequency_cm-1": 222, "symmetry": "Bg", "allowed_in": "Raman", "gruneisen_parameter": 0.51, "slope_cm-1_per_GPa": 1.6, "kinetic_energy_and_motion": "O 63%, Cu 23%; bends V₂O₇ groups"}, {"frequency_cm-1": 244, "symmetry": "Bu", "allowed_in": "infrared", "gruneisen_parameter": -0.08, "slope_cm-1_per_GPa": -0.3, "kinetic_energy_and_motion": "O 57%, Cu 33%"}, {"frequency_cm-1": 255, "symmetry": "Ag", "allowed_in": "Raman", "gruneisen_parameter": 1.13, "slope_cm-1_per_GPa": 4.2, "kinetic_energy_and_motion": "O 57%, V 30%; bends V₂O₇ groups"}, {"frequency_cm-1": 257, "symmetry": "Au", "allowed_in": "infrared", "gruneisen_parameter": -0.52, "slope_cm-1_per_GPa": -1.9, "kinetic_energy_and_motion": "O 77%; bends V₂O₇ groups"}, {"frequency_cm-1": 263, "symmetry": "Bg", "allowed_in": "Raman", "gruneisen_parameter": -0.36, "slope_cm-1_per_GPa": -1.4, "kinetic_energy_and_motion": "O 55%, V 26%, Cu 19%; bends V₂O₇ groups"}, {"frequency_cm-1": 271, "symmetry": "Bg", "allowed_in": "Raman", "gruneisen_parameter": 0.64, "slope_cm-1_per_GPa": 2.5, "kinetic_energy_and_motion": "Cu 42%, O 42%, V 16%"}, {"frequency_cm-1": 278, "symmetry": "Au", "allowed_in": "infrared", "gruneisen_parameter": 0.69, "slope_cm-1_per_GPa": 2.8, "kinetic_energy_and_motion": "O 40%, V 39%, Cu 21%; bends V₂O₇ groups"}, {"frequency_cm-1": 297, "symmetry": "Bu", "allowed_in": "infrared", "gruneisen_parameter": -0.37, "slope_cm-1_per_GPa": -1.6, "kinetic_energy_and_motion": "O 75%; bends V₂O₇ groups"}, {"frequency_cm-1": 298, "symmetry": "Bg", "allowed_in": "Raman", "gruneisen_parameter": -0.22, "slope_cm-1_per_GPa": -0.9, "kinetic_energy_and_motion": "O 96%; bends V₂O₇ groups"}, {"frequency_cm-1": 302, "symmetry": "Bu", "allowed_in": "infrared", "gruneisen_parameter": -0.15, "slope_cm-1_per_GPa": -0.6, "kinetic_energy_and_motion": "O 88%; bends V₂O₇ groups"}, {"frequency_cm-1": 306, "symmetry": "Ag", "allowed_in": "Raman", "gruneisen_parameter": 0.76, "slope_cm-1_per_GPa": 3.4, "kinetic_energy_and_motion": "O 65%, Cu 25%; bends V₂O₇ groups"}, {"frequency_cm-1": 327, "symmetry": "Bu", "allowed_in": "infrared", "gruneisen_parameter": -0.11, "slope_cm-1_per_GPa": -0.5, "kinetic_energy_and_motion": "O 73%, V 22%; bends V₂O₇ groups"}, {"frequency_cm-1": 349, "symmetry": "Ag", "allowed_in": "Raman", "gruneisen_parameter": 0.01, "slope_cm-1_per_GPa": 0.1, "kinetic_energy_and_motion": "O 65%, V 24%; bends V₂O₇ groups"}, {"frequency_cm-1": 354, "symmetry": "Au", "allowed_in": "infrared", "gruneisen_parameter": 0.22, "slope_cm-1_per_GPa": 1.1, "kinetic_energy_and_motion": "O 83%; bends V₂O₇ groups"}, {"frequency_cm-1": 357, "symmetry": "Bg", "allowed_in": "Raman", "gruneisen_parameter": 0.59, "slope_cm-1_per_GPa": 3.0, "kinetic_energy_and_motion": "O 45%, V 28%, Cu 27%"}, {"frequency_cm-1": 358, "symmetry": "Bu", "allowed_in": "infrared", "gruneisen_parameter": 0.51, "slope_cm-1_per_GPa": 2.6, "kinetic_energy_and_motion": "O 48%, V 29%, Cu 23%"}, {"frequency_cm-1": 370, "symmetry": "Bg", "allowed_in": "Raman", "gruneisen_parameter": 0.01, "slope_cm-1_per_GPa": 0.0, "kinetic_energy_and_motion": "O 64%, V 31%; bends V₂O₇ groups"}, {"frequency_cm-1": 377, "symmetry": "Au", "allowed_in": "infrared", "gruneisen_parameter": 0.17, "slope_cm-1_per_GPa": 0.9, "kinetic_energy_and_motion": "O 73%, Cu 15%; bends V₂O₇ groups"}, {"frequency_cm-1": 378, "symmetry": "Ag", "allowed_in": "Raman", "gruneisen_parameter": 0.46, "slope_cm-1_per_GPa": 2.5, "kinetic_energy_and_motion": "O 68%, Cu 22%; stretches Cu–O"}, {"frequency_cm-1": 402, "symmetry": "Ag", "allowed_in": "Raman", "gruneisen_parameter": 0.07, "slope_cm-1_per_GPa": 0.4, "kinetic_energy_and_motion": "O 77%, V 19%; bends V₂O₇ groups"}, {"frequency_cm-1": 410, "symmetry": "Bg", "allowed_in": "Raman", "gruneisen_parameter": 0.33, "slope_cm-1_per_GPa": 2.0, "kinetic_energy_and_motion": "O 84%; bends V₂O₇ groups"}, {"frequency_cm-1": 420, "symmetry": "Au", "allowed_in": "infrared", "gruneisen_parameter": 0.58, "slope_cm-1_per_GPa": 3.5, "kinetic_energy_and_motion": "O 69%, Cu 24%; bends V₂O₇ groups"}, {"frequency_cm-1": 422, "symmetry": "Bu", "allowed_in": "infrared", "gruneisen_parameter": 0.73, "slope_cm-1_per_GPa": 4.4, "kinetic_energy_and_motion": "O 84%; bends V₂O₇ groups"}, {"frequency_cm-1": 454, "symmetry": "Bg", "allowed_in": "Raman", "gruneisen_parameter": 0.66, "slope_cm-1_per_GPa": 4.3, "kinetic_energy_and_motion": "O 89%; bends V₂O₇ groups"}, {"frequency_cm-1": 485, "symmetry": "Ag", "allowed_in": "Raman", "gruneisen_parameter": 0.62, "slope_cm-1_per_GPa": 4.3, "kinetic_energy_and_motion": "O 85%; bends V₂O₇ groups"}, {"frequency_cm-1": 500, "symmetry": "Bu", "allowed_in": "infrared", "gruneisen_parameter": 0.52, "slope_cm-1_per_GPa": 3.8, "kinetic_energy_and_motion": "O 86%; bends V₂O₇ groups"}, {"frequency_cm-1": 503, "symmetry": "Au", "allowed_in": "infrared", "gruneisen_parameter": 0.55, "slope_cm-1_per_GPa": 4.0, "kinetic_energy_and_motion": "O 91%; bends V₂O₇ groups"}, {"frequency_cm-1": 572, "symmetry": "Ag", "allowed_in": "Raman", "gruneisen_parameter": 0.49, "slope_cm-1_per_GPa": 4.1, "kinetic_energy_and_motion": "O 55%, V 45%; stretches V–O symmetrically"}, {"frequency_cm-1": 574, "symmetry": "Au", "allowed_in": "infrared", "gruneisen_parameter": 0.5, "slope_cm-1_per_GPa": 4.1, "kinetic_energy_and_motion": "O 55%, V 44%; stretches V–O symmetrically"}, {"frequency_cm-1": 670, "symmetry": "Bu", "allowed_in": "infrared", "gruneisen_parameter": 0.82, "slope_cm-1_per_GPa": 8.0, "kinetic_energy_and_motion": "O 74%, V 26%; stretches V–O"}, {"frequency_cm-1": 708, "symmetry": "Bg", "allowed_in": "Raman", "gruneisen_parameter": 0.73, "slope_cm-1_per_GPa": 7.5, "kinetic_energy_and_motion": "O 80%, V 20%; stretches V–O antisymmetrically"}, {"frequency_cm-1": 726, "symmetry": "Au", "allowed_in": "infrared", "gruneisen_parameter": 0.68, "slope_cm-1_per_GPa": 7.2, "kinetic_energy_and_motion": "O 68%, V 32%; stretches V–O antisymmetrically"}, {"frequency_cm-1": 755, "symmetry": "Bu", "allowed_in": "infrared", "gruneisen_parameter": 0.58, "slope_cm-1_per_GPa": 6.3, "kinetic_energy_and_motion": "O 69%, V 31%; stretches V–O antisymmetrically"}, {"frequency_cm-1": 790, "symmetry": "Ag", "allowed_in": "Raman", "gruneisen_parameter": 0.6, "slope_cm-1_per_GPa": 6.8, "kinetic_energy_and_motion": "O 74%, V 26%; stretches V–O antisymmetrically"}, {"frequency_cm-1": 833, "symmetry": "Au", "allowed_in": "infrared", "gruneisen_parameter": null, "slope_cm-1_per_GPa": null, "kinetic_energy_and_motion": "O 74%, V 26%; stretches V–O"}, {"frequency_cm-1": 836, "symmetry": "Bu", "allowed_in": "infrared", "gruneisen_parameter": null, "slope_cm-1_per_GPa": null, "kinetic_energy_and_motion": "O 82%, V 18%; stretches V–O antisymmetrically"}, {"frequency_cm-1": 845, "symmetry": "Ag", "allowed_in": "Raman", "gruneisen_parameter": 0.52, "slope_cm-1_per_GPa": 6.4, "kinetic_energy_and_motion": "O 75%, V 25%; stretches V–O antisymmetrically"}, {"frequency_cm-1": 853, "symmetry": "Bg", "allowed_in": "Raman", "gruneisen_parameter": 0.49, "slope_cm-1_per_GPa": 6.0, "kinetic_energy_and_motion": "O 84%, V 15%; stretches V–O"}, {"frequency_cm-1": 884, "symmetry": "Bg", "allowed_in": "Raman", "gruneisen_parameter": 0.47, "slope_cm-1_per_GPa": 6.0, "kinetic_energy_and_motion": "O 76%, V 24%; stretches V–O antisymmetrically"}, {"frequency_cm-1": 931, "symmetry": "Ag", "allowed_in": "Raman", "gruneisen_parameter": 0.33, "slope_cm-1_per_GPa": 4.4, "kinetic_energy_and_motion": "O 86%; stretches V–O"}, {"frequency_cm-1": 937, "symmetry": "Au", "allowed_in": "infrared", "gruneisen_parameter": 0.29, "slope_cm-1_per_GPa": 3.9, "kinetic_energy_and_motion": "O 83%, V 17%; stretches V–O"}, {"frequency_cm-1": 949, "symmetry": "Bu", "allowed_in": "infrared", "gruneisen_parameter": 0.28, "slope_cm-1_per_GPa": 3.9, "kinetic_energy_and_motion": "O 83%, V 17%; stretches V–O"}, {"frequency_cm-1": 967, "symmetry": "Bg", "allowed_in": "Raman", "gruneisen_parameter": 0.31, "slope_cm-1_per_GPa": 4.4, "kinetic_energy_and_motion": "O 81%, V 19%; stretches V–O"}], "bulk_modulus_GPa": 69, "percent_change_of_axes_for_1_percent_of_volume": {"a": 0.72, "b": 0.16, "c": 0.1}}, "measured": ["Measured: bulk modulus 53.9 GPa (single crystal, single-crystal X-ray diffraction in helium)."], "structure": {"cell": {"a": 7.75, "b": 7.95, "c": 10.088, "beta": 109.86}, "sites": [["Cu", "8f", 0.1889, 0.0714, 0.4855], ["V", "8f", 0.221, 0.2797, 0.7861], ["O", "4e", 0, 0.6304, 0.25], ["O", "8f", 0.1237, 0.0903, 0.1023], ["O", "8f", 0.2256, 0.0951, 0.8628], ["O", "8f", 0.2395, 0.2511, 0.3731]], "relaxed_in": "r²SCAN", "starting_structure": "a measured one from the Crystallography Open Database"}, "ground_state": {"method": "r²SCAN", "program": "dft", "energy_above_hull_meV_per_atom": 0, "magnetic_order": "antiferromagnetic"}, "notes_on_the_results": {"notes": ["The lines at 833 and 836 cm⁻¹ move too unevenly on the two sides to have a single slope. Squeezing and stretching give Grüneisen parameters of 0.40 and 0.21 at 833 cm⁻¹; 0.43 and 0.21 at 836 cm⁻¹. Any other figure for such a line is the mean of the two sides', and counts as no value.", "A separate calculation of its harmonic spectrum, by frozen waves, found no imaginary mode at its own wavevectors.", "The remaining notes are on the crystal's structure and ground state.", "Without a U, the gap in r²SCAN of a compound with moments on an open d shell can be several times too narrow."]}, "run_times": {"this_property": ["r²SCAN relaxation in a fixed cell, 7 runs (22 atoms, 144 k-points, spin-polarised): from 55 s (2 steps) to 2.3 min (6 steps) on 16 vCPUs (AMD EPYC), summing to 12 min.", "r²SCAN finite-difference Γ-point phonons with their ground state, 3 runs (22 atoms, 75 k-points, spin-polarised): 66 to 71 min each on 16 vCPUs (AMD EPYC), summing to 3.4 h.", "Together these used 58 vCPU-hours."]}}